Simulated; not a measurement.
{"formula": "C6H6N4O3Pb", "space_group": "P-1", "property": "point defect", "of": {"defect": "S on O's site", "site": ["O", "2i", 0.1926, 0.343, 0.51]}, "method": {"name": "r²SCAN+rVV10 supercell at one k-point, searched from several starting structures in PBEsol, relaxed in VASP, given its energies by single points in our DFT code, corrected for its size, and set against HSE06's band edges", "program": "VASP 6.6.1 for the supercells' structures, with our DFT code for their energies, our DFT code for the band edges and the permittivity, and pydefect 0.10.1 for the correction", "known_error": "This sort of defect wasn't checked systematically, but donors' levels deeper than 0.1 eV were 0.4 eV from measured ones on average, and anion vacancies' 0.6 eV, and localised holes were up to 0.8 eV too deep; formation energies were 0.5 eV off for Schottky and Frenkel pairs, nearly all in halides, and a like calculation of neutral oxygen vacancies was 0.8 eV off. All those tests but the oxygen vacancies' had VASP's energies for the supercells, and not our DFT code's. The cells weren't relaxed again in our DFT code, which would usually change the energies only slightly. A capture's relaxation and emission peak are more sensitive to that."}, "notes": ["Charges from +2 to −2 were calculated, in a supercell of 120 atoms whose images lie 10.6 Å apart. There, at one mean-value k-point, away from Γ, VASP relaxed 17 defect structures with PBEsol, and then, with r²SCAN+rVV10, the best at each charge that the defect held. A relaxation stops, often at its first step in the second functional, once it is predicted to gain under 4 meV more in the first or 8 meV in the second, and that gain is counted. One that runs out of steps may have up to 50 meV left. The size correction (after Kumagai and Oba) uses a static permittivity of 6.1 to 11.1 by axis. Of three sites it is on the one that is lowest at a charge of 0, by 0.14 and 0.20 eV in PBEsol. Its other charges were started only there, and on another site its levels may differ.", "The remaining notes are on the crystal's structure and ground state.", "r²SCAN makes azides too stable beside N₂. So an azide can seem stable though the real one would release energy by giving off N₂.", "The gap in r²SCAN+rVV10 is typically 20 to 30% too narrow, by our tests."], "caution": "Some of these results are doubtful; see the notes after them.", "structure": {"cell": {"a": 6.864, "b": 7.92, "c": 8.559, "alpha": 87.19, "beta": 70.17, "gamma": 69.75}, "sites": [["Pb", "2i", 0.0627, 0.4114, 0.2236], ["C", "2i", 0.1636, 0.9075, 0.6363], ["C", "2i", 0.1626, 0.2216, 0.6051], ["C", "2i", 0.2291, 0.0339, 0.5339], ["C", "2i", 0.3257, 0.6893, 0.4183], ["C", "2i", 0.3478, 0.9822, 0.3655], ["C", "2i", 0.3972, 0.807, 0.3069], ["O", "2i", 0.0701, 0.2532, 0.7622], ["O", "2i", 0.1926, 0.343, 0.51], ["O", "2i", 0.2069, 0.1053, 0.017], ["N", "2i", 0.2088, 0.7389, 0.58], ["N", "2i", 0.21, 0.5351, 0.9174], ["N", "2i", 0.3157, 0.6284, 0.9093], ["N", "2i", 0.4226, 0.7165, 0.9025], ["H", "2i", 0.0662, 0.9442, 0.7672], ["H", "2i", 0.1612, 0.1453, 0.9207], ["H", "2i", 0.2842, 0.9754, -0.0049], ["H", "2i", 0.3615, 0.5504, 0.379], ["H", "2i", 0.4036, 0.0774, 0.283], ["H", "2i", 0.4917, 0.7609, 0.1775]], "relaxed_in": "r²SCAN+rVV10", "starting_structure": "a measured one from the Crystallography Open Database"}, "values": {"host_band_gap_eV": 3.6, "stable_charges": [1, 0], "further_charges_may_be_stable": true, "transition_levels": [{"charges": "+1/0", "above_valence_band_eV": 0.7, "below_conduction_band_eV": 2.9, "kind": "hole localised at the defect"}], "formation_energy_with_fermi_level_at_valence_band_top_eV": {"+1": 0.85, "0": 1.55}, "formation_energy_with_fermi_level_in_mid_gap_eV": 1.55, "growth_for_these_energies": {"chemical_potentials_from_elements_at_0_K_eV": {"S": -1.17, "O": -2.49}, "in_equilibrium_with": ["the phases into which the crystal would decompose, in its place", "elemental C", "solid C₃H₆N₆", "solid Pb₂O(CO₃) from the Materials Project", "solid PbS from the Materials Project", "solid PbCO₃ from the Materials Project"]}, "unpaired_electrons": {"+1": 1, "0": 0}, "capture_of_a_carrier": {"charge_before": 1, "captures": "electron", "zero_phonon_line_eV": 2.9, "relaxation_energy_eV": 1.02, "mean_phonon_energy_meV": 63, "huang_rhys_factor": null, "classical_barrier_to_nonradiative_capture_eV": 0.86, "emission_peak_if_radiative_eV": 1.88, "emission_width_at_300_K_eV": 0.65}}, "ground_state": {"method": "r²SCAN+rVV10", "program": "our DFT code", "energy_above_hull_meV_per_atom": 235, "magnetic_order": "none"}, "notes_on_the_results": {"notes": ["Aligned by the mean electrostatic potential, HSE06's valence-band top lies 0.43 eV below r²SCAN+rVV10's, and its conduction-band bottom 0.44 eV above r²SCAN+rVV10's, whose gap is 2.73 eV with the supercell's settings. These values leave out spin–orbit coupling, which hardly changes the ground state's gap. Unless it is said below, a deep level stays put while those edges move, so its depth changes by that edge's shift.", "The formation energies and levels are from single points in our DFT code with r²SCAN+rVV10, at the same k-point, on the structures that VASP relaxed: the perfect cell's and the defect's at charges of +2, +1, 0, −1 and −2, and also as the trapped hole distorts it. The elements' energies are our DFT code's too, as the chemical potentials are. The structures, the spins, the orbitals that decide which states count and the relaxation that follows a capture are VASP's. So are r²SCAN's own gap and band edges above, and the energy by which the perfect crystal traps a carrier, which therefore compares only roughly with the energies here.", "At the level (+1/0) the hole is localised on a single S (one with 1 C and 2 Pb neighbours). Its energy is taken from the orbital that it empties, in the distorted cell with that orbital filled, since r²SCAN would spread it out, and moves with the valence-band top from r²SCAN to HSE06.", "At a charge of 0, it has 1 C at 1.70 Å, where O had 1 C at 1.26 Å, and lies 0.4 Å off the site. At a charge of −1, with one unpaired electron and 58% of the atoms' spin on three C and one O, it has 1 C at 1.73 Å, where O had 1 C at 1.26 Å, and lies 0.4 Å off the site. At a charge of +1 the defect has the localised hole. 56% of its orbital is on one S, with 14% on one O and 18% in all on two N nearby. The S's bond to C, of 1.70 Å, hardly changes, and its 2 bonds to Pb, of 2.85 to 3.07 Å, lengthen by between 0.12 and 0.51 Å. The S moves 0.35 Å relative to those neighbours.", "By these energies the crystal can't form from H₂, N₂ and O₂ at 1000 K and 1 bar (−0.71 eV for H, −1.03 eV for N and −1.10 eV for O), so, of the growths that its competing phases allow, the one that needs the least of those gases is taken, whether or not it is the best. These energies put the crystal 235 meV per atom above its competing phases of other formulas, so it is taken as level with them, which narrows the chemical potentials' range or fixes them.", "At a charge of +1 the defect can capture an electron from the conduction-band bottom, which frees 2.90 eV. The atoms then move, by 5.4 amu^½ Å in mass-weighted distance, and give 1.02 eV to phonons, so the emission peaks at 1.88 eV. Of that relaxation, 0.30 eV is the correction for the cell's size, mostly for the ions' polarisation beyond it. The motion and its forces are only those within the cell. By the forces that set off that motion, the phonons' mean energy is 63 meV, and so the Huang–Rhys factor is 16. That makes the band 0.60 eV wide at half its height in the cold, and 0.65 eV at 300 K. The two states' parabolas cross 0.86 eV up, which is the classical barrier to capture without light. Any error in HSE06's gap passes into these energies. Stiff modes rule the phonons' mean energy, and far softer ones the atoms' motion, so that Huang–Rhys factor can't be trusted. The electron is taken from its band's edge, though by this method it first traps itself in this crystal, by perhaps 0.47 eV, which would lower the zero-phonon line by as much. In our tests in GaN, this method's emission peaks were 0.15 to 0.9 eV too low.", "At a charge of −1, but for the move of the conduction-band bottom to HSE06's, electrons are bound hardly more deeply than in the perfect crystal, if at all, and may lie on the host. So that charge isn't counted. By this method a hole also traps itself in the perfect crystal, by 0.55 eV, so no more than the rest of its depth binds it to the defect. Whether a charge more negative than 0 is stable isn't known, since that turns on an energy that this method can't give.", "These numbers aren't settled, and are only for information. With the Fermi level at the valence-band top, the formation energy came out at 4.61 eV at a charge of −1 and 9.09 eV at −2. Counted from the valence-band top, the runs put the level (0/−1) at 3.06 eV.", "No growth is in equilibrium with so unstable a crystal. Its own atoms' chemical potentials are on average 0.24 eV higher than those that are used, and one element's may be many times that, which would shift the formation energies, but not the levels. The supercell's shape and volume were held, and the strain around this S reaches its images, so the formation energies may be too high or too low.", "By this method, the last hole at a charge of +1 is bound hardly more deeply, if at all, than one that traps itself in the perfect crystal, which gains 0.55 eV with its self-interaction avoided. So it may belong or pass to the host, and that charge may not be stable. An electron that might trap itself beside it wasn't sought. Only the nearest neighbours are listed, so longer bonds may be left out. In such a compound of Pb, HSE06's gap may be too wide as well as too narrow, and the levels' depths err with it. The edges' error also passes into the formation energies of charged states, and of those with a shallow or localised carrier."]}, "run_times": {"this_property": ["Our DFT code, r²SCAN single point, 2 runs (40 atoms): 8 s (36 k-points) and 19 s (120 k-points) on 16 vCPUs (AMD EPYC).", "Our DFT code, r²SCAN single point with band energies, 4 runs (40 atoms): from 12 s (36 k-points, bands at 30 k-points) to 23 s (60 k-points, bands at 4 k-points) on 16 vCPUs (AMD EPYC), summing to 77 s.", "Our DFT code, HSE06 single point with band energies (40 atoms, 36 k-points, bands at 3 k-points): 2.5 min on 32 vCPUs (Intel Xeon).", "Our DFT code, r²SCAN DFPT Γ-point phonons, permittivity and Born charges with their ground state (40 atoms, 48 k-points, further k-points of its own for the field's response): 4.3 min on 16 vCPUs (Intel Xeon).", "pydefect, finite-size charge corrections, 31 runs: 2 to 9 s each on 4 vCPUs, summing to 2.2 min.", "Our DFT code, r²SCAN+rVV10 single point, 7 runs (120 atoms, 1 k-point): from 22 s to 2.2 min (spin-polarised, charged cell) on 4 vCPUs (Intel Xeon), summing to 8.8 min.", "Our DFT code, r²SCAN+rVV10 single point with band energies, 2 runs (40 atoms, 60 k-points): 62 s (bands at 4 k-points) and 1.9 min (bands at 13 k-points) on 4 vCPUs (Intel Xeon).", "Its runs, timed or not, include those on the perfect crystal, and any on an element, but not those behind its hull of competing phases."]}}